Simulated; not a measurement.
{"formula": "La5Au4Ga", "space_group": "P4/mmm", "property": "optical response and colour of a metal", "method": {"name": "r²SCAN", "program": "dft", "known_error": "In our tests on 21 metals, its reflectance near 633 nm missed the measured one by 4 percentage points in the median, but by 19 to 28 in copper, TiN and AuAl₂, and in an earlier test by 38 in VN."}, "notes": ["The spectrum is that of independent particles, without local fields or spin–orbit coupling. The free electrons' damping isn't calculated, but taken as 0.1 eV. The transitions between bands are smeared by 0.1 eV, and their lifetimes, which would smooth peaks and dips, are left out.", "A reflectance is a flat surface's at normal incidence, and the colour is that of its mirror reflection in daylight. They and ε are means over polarisations. The film is free-standing and has that mean ε, and the sunlight is AM1.5G. The sphere is far smaller than the wavelength, and a value for a range is a mean over photon energy. The dip is the lowest clear local minimum from 390 to 750 nm, and its place is only rough.", "r²SCAN puts the filled d bands of Au too high, so any transitions from them begin too low, in a true metal by some tenths of an eV. r²SCAN misplaces the f levels of La, so the transitions from or to them are unreliable.", "The lowest plasmon is taken as the first energy at which ε₁ rises through zero with an ε₂ under 2, or under 5 if that zero is sharp. The strongest peak of energy loss can lie far higher. Over 8 eV ε₁ often grazes zero, so the plasmon can be many eV wide, and another zero could have counted. Its energy hasn't been tested against measurement."], "values": {"unscreened_plasma_energy_of_free_electrons_eV": 4.14, "least_unscreened_plasma_energy_over_polarisations_eV": 3.48, "polarisation_of_plasmon_and_onset": "across c", "lowest_plasmon_eV": 11.67, "interband_onset_eV": null, "reflectance_percent": {"450 nm": 52, "550 nm": 63, "633 nm": 61, "650 nm": 60}, "permittivity_at_633_nm": {"ε1": -7.1, "ε2": 18}, "dip_in_reflectance": {"wavelength_nm": 690, "reflectance_percent": 59}, "interband_ε2": {"0.5 eV": 70, "0.75 eV": 45, "1 eV": 30, "1.25 eV": 26, "1.5 eV": 21, "2 eV": 18, "3 eV": 5.7, "5 eV": 8.3}, "plasmonic_quality_−ε1/ε2_at_633_nm": 0.39, "colour_CIELAB": {"L*": 83, "a*": -4, "b*": 9, "C*": 10}, "sunlight_absorbed_by_an_opaque_piece_percent": 37, "daylight_through_a_10_nm_film_percent": 30, "width_of_hyperbolic_range_eV": 0.0, "absorption_of_a_small_sphere_in_water_um2_per_um3": {"400 to 700 nm": 28, "700 to 1350 nm": 5.8}, "mean_interband_ε2_from_800_to_2500_nm": 35}, "structure": {"cell": {"a": 3.763, "c": 18.967}, "sites": [["La", "1a", 0, 0, 0], ["La", "2g", 0, 0, 0.2], ["La", "2g", 0, 0, 0.3997], ["Au", "2h", 0.5, 0.5, 0.0992], ["Au", "2h", 0.5, 0.5, 0.2985], ["Ga", "1d", 0.5, 0.5, 0.5]], "relaxed_in": "r²SCAN", "starting_structure": "a calculated one from the Alexandria database"}, "ground_state": {"method": "r²SCAN", "program": "dft", "energy_above_hull_meV_per_atom": 62, "magnetic_order": "none"}, "notes_on_the_results": {"notes": ["The free electrons' plasma energy is 4.14 eV (4.4 across c and 3.5 along c). The plasmon is given for light polarised across c, where the crystal conducts best. That polarisation's ε₁ first rises through zero at 3.28 eV, but with an ε₂ of 5.3 that is too damped to count as a plasmon. The lowest zero that is sharp, or has little loss, is the plasmon at 11.67 eV.", "Up to 8 eV, the mean ε₂ of the transitions between bands has a local peak of 9.7 at 4.7 eV. For light polarised across c, the ε₂ of the transitions between bands is already over 1 at 0.3 eV, the lowest energy that is looked at, so no onset is given. A clear window, in which it stays under 1 just above the plasmon, is looked for only where the plasmon lies under 5 eV.", "At 633 nm, depending on the polarisation, it reflects 62% across c and 59% along c, a contrast of 3 points.", "Between 0.5 and 5 eV, a small sphere of it in water absorbs with its most prominent peak at 2.98 eV, where its cross-section for each volume is 53 μm² per μm³ and ε is −2.5 + 5.1i for the polarisation that absorbs most. The sphere's plasmon needs ε₁ near −3.5 and a small ε₂.", "From 4.93 eV to 5.32 eV, ε₁ is negative for one polarisation and positive for another, and that is the widest of several such stretches. But to count as hyperbolic it has to be larger in size than ε₂ in both, and no such range is 0.05 eV wide. Within that stretch it comes nearest at 5.08 eV, where ε is −0.73 + 8.1i across c and 0.27 + 7.7i along c."]}, "run_times": {"this_property": ["r²SCAN single point with independent-particle optics (10 atoms, 256 k-points, 128-point k-mesh for the optics, 210 bands, k·p interpolation between the k-points): 3.2 min on 4 vCPUs (AMD EPYC)."]}}